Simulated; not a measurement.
{"formula": "CsV2TeO8", "space_group": "P-3", "property": "relaxed structure and formation energy", "method": {"name": "r²SCAN", "program": "dft", "known_error": "On oxides and halides in our tests, it missed measured formation enthalpies by 0.07 eV per atom and volumes by 1% on average. Its competing phases and elements may have used any of our builds. Put on one zero, their energies agreed within 0.13 meV per atom in nine of ten, but about one magnetic run in fifty ended in another state."}, "notes": ["A learned potential took the relaxation's first steps, and DFT finished it. No distortion of lower symmetry was looked for, except any that an order of spins or orbitals brings, so the crystal may be unstable against one.", "The values with spin–orbit coupling rest on a further run, with no atom moved. All the others leave it out.", "The hull is built from a list of measured and predicted phases of these elements, in the same method. Most of those were relaxed by a learned potential and then loosely by DFT, which in a few left the potential's cell as it was.", "In our tests the cohesive energies of 22 transition metals missed by 0.4 eV per atom on average, and a compound carries its elements' errors in proportion.", "The states at the Fermi level are averaged over about 0.1 eV.", "A label such as O1 counts that element's sites, in the structure's order.", "The formation energy is relative to bcc Cs, bcc V, trigonal Te and O₂ molecules.", "Our list of phases has no other structure of this formula, so none was compared."], "values": {"formation_energy_eV_per_atom": -2.049, "energy_above_hull_meV_per_atom": 63, "cohesive_energy_eV_per_atom": 4.97, "band_gap_eV": 0.0, "states_at_fermi_level_per_eV_per_atom": 0.34, "unenhanced_sommerfeld_coefficient_mJ_per_K2_per_mol_of_atoms": 0.8, "density_g_per_cm3": 3.87, "volume_Å3_per_atom": 17.53, "magnetic_order": "none", "formation_energy_with_spin_orbit_eV_per_atom": -2.043, "band_gap_with_spin_orbit_eV": 0.0, "states_at_fermi_level_with_spin_orbit_per_eV_per_atom": 0.34, "dimensions_of_bonding": 3, "is_polar": false, "nearest_neighbours_Å": {"V–O": 1.61, "Te–O": 1.99, "Cs–O": 3.22}, "neighbours": {"Cs": "12 O (6 at 3.22 and 6 at 3.49 Å)", "V": "4 O (1 at 1.61 and 3 at 1.76 Å) [VO₄ tetrahedron]", "Te": "6 O at 1.99 Å [TeO₆ octahedron]", "O1": "1 V at 1.61 Å and 3 Cs at 3.22 Å", "O2": "1 V at 1.76 Å, 1 Te at 1.99 Å (V–O–Te 140°) and 1 Cs at 3.49 Å"}, "lowest_mixture_of_other_formulas": [{"formula": "CsV3O8", "space_group": "P2_1/m", "share_of_atoms": 0.5, "formation_energy_eV_per_atom": -2.54, "structure_is_from": "the Materials Project"}, {"formula": "CsVTeO6", "space_group": "Ima2", "share_of_atoms": 0.375, "formation_energy_eV_per_atom": -1.893, "structure_is_from": "our own calculations"}, {"formula": "TeO2", "space_group": "P4_32_12", "share_of_atoms": 0.125, "formation_energy_eV_per_atom": -1.056, "structure_is_from": "the Materials Project"}], "energy_above_that_mixture_meV_per_atom": 63}, "structure": {"cell": {"a": 5.341, "c": 8.516}, "sites": [["Cs", "1a", 0, 0, 0], ["V", "2d", "1/3", "2/3", 0.2995], ["Te", "1b", 0, 0, 0.5], ["O", "2d", "1/3", "2/3", 0.1102], ["O", "6g", 0.0559, 0.326, 0.3636]], "relaxed_in": "r²SCAN", "before_relaxation": {"source": "a calculated one from the Alexandria database", "space_group": "P-3", "cell": {"a": 5.459, "c": 8.743}, "sites": [["Cs", "1a", 0, 0, 0], ["V", "2d", "1/3", "2/3", 0.3013], ["Te", "1b", 0, 0, 0.5], ["O", "2d", "1/3", "2/3", 0.1125], ["O", "6g", 0.0613, 0.3257, 0.3636]]}}, "notes_on_the_results": {"notes": ["Through its 4 O, V shares corners with 3 Te. Through its 6 O, Te shares corners with 6 V. That count leaves out Cs.", "No lower state came from starting with parallel or opposed spins.", "Its Fermi level lies about 0.2 eV above a gap of about 2.4 eV, with 1 electron between them for every 12 atoms, and about 0.6 eV below a gap of about 0.6 eV, with 1 hole between them for every 12 atoms."]}, "run_times": {"relaxation_and_ground_state": ["The learned potential PET-OMat, first guess at the structure, which DFT may not use (12 atoms): 9 s on 4 vCPUs (Intel Xeon).", "r²SCAN single point, 5 runs (12 atoms): from 9 s (144 k-points, light settings) to 22 s (144 k-points, spin-polarised, light settings) on 4 vCPUs (Intel Xeon), summing to 80 s.", "r²SCAN single point, 5 runs: from 5 s to 16 s (both of those: 24 atoms, 72 k-points, spin-polarised, light settings) on 16 vCPUs (Intel Xeon), summing to 48 s.", "r²SCAN relaxation (12 atoms, 192 k-points, 7 steps): 13 s on 16 vCPUs (Intel Xeon).", "r²SCAN single point with band energies (12 atoms, 288 k-points, bands at 199 k-points): 11 s on 16 vCPUs (Intel Xeon).", "r²SCAN single point with density of states (12 atoms, 144 k-points, 1,152-point k-mesh for the density of states): 7 s on 16 vCPUs (Intel Xeon).", "r²SCAN+SOC single point with density of states (12 atoms, 144 k-points, 1,152-point k-mesh for the density of states): 27 s on 16 vCPUs (Intel Xeon).", "Together these used 34 vCPU-minutes."]}}